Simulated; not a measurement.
{"formula": "FeNi4Cu3", "space_group": "I4/mmm", "property": "optical response and colour of a metal", "method": {"name": "r²SCAN", "program": "dft", "known_error": "In our tests on 21 metals, its reflectance near 633 nm missed the measured one by 4 percentage points in the median, but by 19 to 28 in copper, TiN and AuAl₂, and in an earlier test by 38 in VN."}, "notes": ["The spectrum is that of independent particles, without local fields or spin–orbit coupling. The free electrons' damping isn't calculated, but taken as 0.1 eV. The transitions between bands are smeared by 0.1 eV, and their lifetimes, which would smooth peaks and dips, are left out.", "A reflectance is a flat surface's at normal incidence, and the colour is that of its mirror reflection in daylight. They and ε are means over polarisations. The film is free-standing and has that mean ε, and the sunlight is AM1.5G. The sphere is far smaller than the wavelength, and a value for a range is a mean over photon energy.", "r²SCAN puts the filled d bands of Cu too high, so any transitions from them begin too low, in a true metal by some tenths of an eV. These are the figures of the magnetic order that is given, and can change much with that order. The plasma energy and colour can be far off if the moments are false.", "The lowest plasmon is taken as the first energy at which ε₁ rises through zero with an ε₂ under 2, or under 5 if that zero is sharp.", "The remaining notes are on the crystal's structure and ground state.", "r²SCAN puts the magnetic metals Cr, Fe and Co too low in energy beside many of their compounds, so one that has been made can seem unstable, most of all where that element is among its competing phases.", "r²SCAN can give a metal moments that are too large, or that the real one lacks, and can choose the wrong order."], "caution": "The crystal's structure or ground state is in some doubt; see the notes after the results.", "structure": {"cell": {"a": 3.595, "c": 13.615}, "sites": [["Fe", "2a", 0, 0, 0], ["Ni", "8g", 0, 0.5, 0.1236], ["Cu", "2b", 0, 0, 0.5], ["Cu", "4e", 0, 0, 0.2506]], "relaxed_in": "r²SCAN", "starting_structure": "a calculated one from the Alexandria database"}, "values": {"unscreened_plasma_energy_of_free_electrons_eV": 5.62, "least_unscreened_plasma_energy_over_polarisations_eV": 5.54, "polarisation_of_plasmon_and_onset": "none, as they are those of the mean ε", "lowest_plasmon_eV": null, "interband_onset_eV": null, "reflectance_percent": {"450 nm": 62, "550 nm": 65, "633 nm": 67, "650 nm": 67}, "permittivity_at_633_nm": {"ε1": -11, "ε2": 22}, "interband_ε2": {"0.5 eV": 67, "0.75 eV": 60, "1 eV": 43, "1.25 eV": 36, "1.5 eV": 26, "2 eV": 21, "3 eV": 11, "5 eV": 5.8}, "plasmonic_quality_−ε1/ε2_at_633_nm": 0.52, "colour_CIELAB": {"L*": 85, "a*": 1, "b*": 3, "C*": 3}, "sunlight_absorbed_by_an_opaque_piece_percent": 31, "daylight_through_a_10_nm_film_percent": 22, "width_of_hyperbolic_range_eV": 0.0, "absorption_of_a_small_sphere_in_water_um2_per_um3": {"400 to 700 nm": 16, "700 to 1350 nm": 3.9}, "mean_interband_ε2_from_800_to_2500_nm": 45}, "ground_state": {"method": "r²SCAN", "program": "dft", "energy_above_hull_meV_per_atom": 81, "magnetic_order": "ferromagnetic", "kind_of_order_is_decided_in_this_method": false}, "notes_on_the_results": {"notes": ["The free electrons' plasma energy is 5.62 eV (5.5 across c and 5.8 along c). The mean ε₁ first rises through zero at 10.27 eV, but with an ε₂ of 2.1 that is too damped to count as a plasmon. With such a loss a zero counts only if its width is under a fifth of its energy, and this one's width is more than that energy. The mean ε has no plasmon up to 24 eV.", "Up to 8 eV, the mean ε₂ of the transitions between bands has a local peak of 5.9 at 6.4 eV. It is already over 1 at 0.3 eV, the lowest energy that is looked at, so no onset is given.", "The absorption of a small sphere of it in water has no strong, clear peak between 0.5 and 5 eV, but rises to 79 μm² per μm³ by 5 eV. The sphere's plasmon needs ε₁ near −3.5 and a small ε₂.", "The remaining notes are on the crystal's structure and ground state.", "The magnetic order is undecided, since the lowest states are too close to rank with confidence."]}, "run_times": {"this_property": ["r²SCAN single point with independent-particle optics (8 atoms, 1,024 k-points, 512-point k-mesh for the optics, 132 bands, k·p interpolation between the k-points, spin-polarised): 3.0 min on 4 vCPUs (AMD EPYC)."]}}